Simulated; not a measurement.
{"formula": "Mg3N2", "space_group": "Ia-3", "property": "point defect", "of": {"defect": "O on N's site", "site": ["N", "24d", 0.2808, 0, 0.25]}, "method": {"name": "DD-RSH-CAM supercell at one k-point, with the atoms held where r²SCAN left them after a search in PBEsol, and corrected for its size", "program": "VASP 6.6.1, with our DFT code for the band gap and the permittivities, and pydefect 0.10.1 for the correction", "known_error": "Seventeen donors' levels were 0.19 eV from measured ones on average, but the six deeper than 0.1 eV were 0.4 off and the worst 1.7."}, "notes": ["A DX centre isn't ruled out, since the search has missed that deep state of charge −1 in other such donors. Only the nearest neighbours are listed, so longer bonds may be left out.", "A shallow level's depth isn't the hybrid's own, since the model takes its mass and permittivity from the study in r²SCAN.", "The remaining notes are on the crystal's structure and ground state.", "The gap in r²SCAN is typically 20 to 30% too narrow, by our tests."], "caution": "Some of these results are doubtful; see the notes after them.", "structure": {"cell": {"a": 9.932}, "sites": [["Mg", "48e", 0.0978, 0.139, 0.6323], ["N", "8a", 0, 0, 0], ["N", "24d", 0.2808, 0, 0.25]], "relaxed_in": "r²SCAN", "starting_structure": "a calculated one from the Materials Project"}, "values": {"host_band_gap_eV": 3.34, "stable_charges": [1, 0], "transition_levels": [{"charges": "+1/0", "above_valence_band_eV": 3.31, "below_conduction_band_eV": 0.03, "kind": "shallow donor"}]}, "ground_state": {"method": "r²SCAN", "program": "our DFT code", "energy_above_hull_meV_per_atom": 0, "magnetic_order": "none"}, "notes_on_the_results": {"notes": ["Charges from +1 to −1 were calculated, in a supercell of 80 atoms whose images lie 9.9 Å apart. There, at one mean-value k-point, away from Γ, VASP relaxed nine defect structures with PBEsol, and then, with r²SCAN, the best at each charge that the defect held. A relaxation stops, often at its first step in the second functional, once it is predicted to gain under 4 meV more in the first or 8 meV in the second, and that gain is counted. One that runs out of steps may have up to 50 meV left. The size correction (after Kumagai and Oba) uses a static permittivity of 9.7. Of two sites it is on the one that is lowest at a charge of +1, by 0.04 eV in PBEsol. Its other charges were started only there, and on another site its levels may differ.", "VASP then ran DD-RSH-CAM on two of the defect's structures and on the perfect cell, with the atoms held. Those are the states that were stable in r²SCAN or might become so, and the hybrid hasn't tested any other charge. The valence-band top is the perfect cell's highest level, moved by r²SCAN's step from its k-point to the true top, and the gap of 3.3 eV is DD-RSH-CAM's by our DFT code. DD-RSH-CAM's share of exact exchange falls from 100% at short range to 20% at long range, which is the inverse of the crystal's electronic permittivity, and is half way between at 0.4 Å.", "As the Fermi level rises through the gap, the defect's charge goes from +1 to 0. (+1/0) is shallow: no deeper state of its electron was found, and a hydrogen-like model with a calculated band mass of 0.22 free-electron masses binds it by roughly 0.032 eV. No negative state was found to be stable in the gap.", "Counting from the valence-band top, the study from r²SCAN's energies, in HSE06's gap of 2.8 eV, has (+1/0) shallow, about 0.032 eV from the conduction-band bottom by a hydrogen-like model.", "At a charge of +1, it has 6 Mg at 2.10 to 2.26 Å, where N had 6 Mg at 2.08 to 2.17 Å.", "In DD-RSH-CAM some of the charge is in a band at a charge of 0, so that state is left out.", "These further numbers aren't settled. A state at a charge of 0 isn't counted, since some of the charge is in a band. If it is counted, then by DD-RSH-CAM's own states, at +1 and 0, (+1/0) lies 0.24 eV inside the conduction band. The energy of so spread an electron depends on the cell. At its one k-point, the perfect crystal's lowest empty level lies 0.96 eV above the conduction-band bottom, and the electron gains up to 0.37 eV by exchange with itself."]}, "run_times": {"this_property": ["Our DFT code, r²SCAN DFPT permittivity and Born charges with their ground state (40 atoms, 32 k-points, 32-point k-mesh for the density and further k-points of its own for the field's response): 37 s on 16 vCPUs (AMD EPYC).", "Our DFT code, RPA@r²SCAN dielectric matrix at one q-point with its ground state (40 atoms, 1 k-point, 2,043 empty bands, 150 eV screening cutoff): 60 s on 16 vCPUs (AMD EPYC).", "Our DFT code, DD-RSH-CAM single point (40 atoms, 3×3×3 k-mesh): 71 s on 16 vCPUs (AMD EPYC).", "Our DFT code, DD-RSH-CAM's screened stand-in single point with band energies (40 atoms, 3×3×3 k-mesh, bands at 1 k-point): 87 s on 16 vCPUs (AMD EPYC).", "Our DFT code, r²SCAN single point (40 atoms, 3×3×3 k-mesh): 6 s on 4 vCPUs (Intel Xeon).", "Our DFT code, HSE06 single point with band energies (40 atoms, 3×3×3 k-mesh, bands at 1 k-point): 51 s on 16 vCPUs (AMD EPYC).", "Our DFT code, r²SCAN single point with band energies (40 atoms, 32 k-points, bands at 4 k-points): 11 s on 4 vCPUs (Intel Xeon).", "Our DFT code, r²SCAN DFPT Γ-point phonons, permittivity and Born charges with their ground state (40 atoms, 32 k-points, 32-point k-mesh for the density and further k-points of its own for the field's response): 98 s on 16 vCPUs (AMD EPYC).", "pydefect, finite-size charge corrections, 9 runs: 2 to 3 s each on 4 vCPUs, summing to 20 s.", "Its runs, timed or not, include those on the perfect crystal, and the semilocal search for the defect's structures."]}}